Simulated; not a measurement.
{"formula": "Rb2PdCrS4", "space_group": "Fddd", "property": "magnetic ground state among collinear orders", "method": {"name": "r²SCAN+rVV10", "program": "dft", "known_error": "On insulators without a U in our tests, it told rightly whether a magnet has a net moment or is an antiferromagnet in 124 of 135, missed measured ordered moments by 0.4 μB on average, and gave an order to 9 of 22 that really have none. Its competing phases and elements may have used any of our builds. Put on one zero, their energies agreed within 0.13 meV per atom in nine of ten, but about one magnetic run in fifty ended in another state."}, "caution": "Some of these results are doubtful; see the notes after them.", "structure": {"origin_choice": 2, "cell": {"a": 5.445, "b": 13.255, "c": 22.777}, "sites": [["Rb", "16g", 0.125, 0.125, 0.4443], ["Pd", "8a", 0.125, 0.125, 0.125], ["Cr", "8b", 0.125, 0.125, 0.625], ["S", "32h", 0.0891, 0.2796, 0.9301]], "relaxed_in": "r²SCAN+rVV10", "starting_structure": "a calculated one from the Alexandria database"}, "values": {"magnetic_order": "none", "kind_of_order_is_decided_in_this_method": true, "net_moment_μB_per_formula_unit": 0.0}, "ground_state": {"method": "r²SCAN+rVV10", "program": "dft", "energy_above_hull_meV_per_atom": 115}, "notes_on_the_results": {"notes": ["No lower state came from starting with parallel or opposed spins.", "In r²SCAN+rVV10, a gap as narrow as this crystal's is often half the real one, or less."]}}